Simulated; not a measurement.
{"formula": "W2CoIr", "space_group": "P4/mmm", "property": "magnetic ground state among collinear orders", "method": {"name": "r²SCAN", "program": "dft", "known_error": "On metals of V to Ni other than oxides and halides in our tests, it told rightly whether a magnet has a net moment or is an antiferromagnet in 82 of 96, made strong magnets' net moments 14% too large on average, and gave moments to 13 of 22 that have no magnetic order. Its competing phases and elements may have used any of our builds. Put on one zero, their energies agreed within 0.13 meV per atom in nine of ten, but about one magnetic run in fifty ended in another state."}, "notes": ["The moments are spins alone, and a site's is that within a sphere whose radius is about 0.4 of its atom's shortest bond.", "The values with spin–orbit coupling rest on a further run, with no atom moved and the spins started along c. All the others leave it out.", "r²SCAN puts the magnetic metals Cr, Fe and Co too low in energy beside many of their compounds, so one that has been made can seem unstable, most of all where that element is among its competing phases.", "Plain r²SCAN's moments in the antiferromagnetic metals that we tested were about right where the measured ones are large, but 1 to 2 μB too high where those are about 2 μB or less. Plain r²SCAN also gives moments, small or large, to many metals that have no magnetic order."], "caution": "Some of these results are doubtful; see the notes after them.", "values": {"magnetic_order": "antiferromagnetic", "kind_of_order_is_decided_in_this_method": true, "net_moment_μB_per_formula_unit": 0.0, "site_moments_μB": {"Co": [1.06, -1.06], "Ir": [0.12, -0.12]}, "with_spin_orbit": {"sizes_of_spin_moments_μB": {"Co": 1.01}}, "without_it_on_the_same_k_points": {"sizes_of_spin_moments_μB": {"Co": 1.0}}, "list_of_orders": [{"order": "the ground state's order (spins opposed in none of the Co–Co pairs at 3.81 Å and all at 3.84 Å)", "energy_meV_per_magnetic_atom": -37}, {"order": "spins opposed in half of the Co–Co pairs at 3.81 Å and all at 3.84 Å", "energy_meV_per_magnetic_atom": -21}, {"order": "parallel spins (0.3 μB on Co)", "energy_meV_per_magnetic_atom": -1.3}, {"order": "parallel spins (0.2 μB on Co)", "energy_meV_per_magnetic_atom": -1.1}, {"order": "no moments", "energy_meV_per_magnetic_atom": 0}]}, "structure": {"cell": {"a": 3.83, "c": 3.832}, "sites": [["W", "2e", 0, 0.5, 0.5], ["Co", "1a", 0, 0, 0], ["Ir", "1c", 0.5, 0.5, 0]], "relaxed_in": "r²SCAN", "starting_structure": "a calculated one from the Alexandria database"}, "ground_state": {"method": "r²SCAN", "program": "dft", "energy_above_hull_meV_per_atom": 100}, "notes_on_the_results": {"notes": ["By their coarse meshes of k-points, the list's energies can be several meV off.", "Spins are opposed in 1/3 of the Co–Co pairs at 3.83 Å and in 2/3 at 5.42 Å. The spins form alternating (001) layers, 3.8 Å apart. Only some starts reach its moments, and DFT often gives such a metal moments that the real one lacks, so this one's may not be real.", "This is the lowest state found from nine collinear starts. The list's distances and energies, per Co, are from rougher runs with fewer k-points, on the structure relaxed from parallel spins. With the two compared states relaxed and with the full k-points, this state lies 29 meV per Co below the state without moments."]}}